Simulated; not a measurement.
{"formula": "CaY3S4", "space_group": "I4/mmm", "property": "relaxed structure and formation energy", "method": {"name": "r²SCAN", "program": "dft", "known_error": "On compounds other than oxides and halides in our tests, it missed measured formation enthalpies by 0.06 eV per atom and volumes by 1.6% on average. Its competing phases and elements may have used one too. Put on one zero, their energies agreed within 0.13 meV per atom in nine of ten, but about one magnetic run in fifty ended in another state."}, "notes": ["A learned potential took the relaxation's first steps, and DFT finished it. No distortion of lower symmetry was looked for, except any that an order of spins or orbitals brings, so the crystal may be unstable against one.", "The hull is built from a list of measured and predicted phases of these elements, in the same method. Most of those were relaxed by a learned potential and then loosely by DFT, which in a few left the potential's cell as it was.", "In our tests the cohesive energies of 22 transition metals missed by 0.4 eV per atom on average, and a compound carries its elements' errors in proportion.", "The states at the Fermi level are averaged over about 0.1 eV.", "A label such as Y1 counts that element's sites, in the structure's order.", "The formation energy is relative to fcc Ca, hcp Y (ferromagnetic in r²SCAN, unlike the real metal; the moments lower that metal by about 40 meV per Y atom) and orthorhombic S₈.", "Our list of phases has no other structure of this formula, so none was compared."], "structure": {"cell": {"a": 5.551, "c": 11.107}, "sites": [["Ca", "2a", 0, 0, 0], ["Y", "2b", 0, 0, 0.5], ["Y", "4d", 0, 0.5, 0.25], ["S", "4c", 0, 0.5, 0], ["S", "4e", 0, 0, 0.2491]], "relaxed_in": "r²SCAN", "before_relaxation": {"source": "a calculated one from the Alexandria database", "space_group": "I4/mmm", "cell": {"a": 5.559, "c": 11.159}, "sites": [["Ca", "2a", 0, 0, 0], ["Y", "2b", 0, 0, 0.5], ["Y", "4d", 0, 0.5, 0.25], ["S", "4c", 0, 0.5, 0], ["S", "4e", 0, 0, 0.2485]]}}, "values": {"formation_energy_eV_per_atom": -2.303, "energy_above_hull_meV_per_atom": 12, "cohesive_energy_eV_per_atom": 5.59, "band_gap_eV": 0.0, "states_at_fermi_level_per_eV_per_atom": 0.35, "unenhanced_sommerfeld_coefficient_mJ_per_K2_per_mol_of_atoms": 0.82, "density_g_per_cm3": 4.22, "volume_Å3_per_atom": 21.39, "magnetic_order": "none", "dimensions_of_bonding": 3, "is_polar": false, "nearest_neighbours_Å": {"Ca–S": 2.77, "Y–S": 2.78}, "neighbours": {"Ca": "6 S (2 at 2.77 and 4 at 2.78 Å) [CaS₆ octahedron]", "Y1": "6 S (4 at 2.78 and 2 at 2.79 Å) [YS₆ octahedron]", "Y2": "6 S at 2.78 Å [YS₆ octahedron]", "S1": "2 Ca at 2.78 Å and 4 Y at 2.78 Å", "S2": "1 Ca at 2.77 Å and 5 Y (4 at 2.78 and 1 at 2.79 Å)"}, "shortest_distances_of_other_pairs_Å": {"Ca–Y": 3.93, "Y–Y": 3.93}, "lowest_mixture_of_other_formulas": [{"formula": "CaY2S3", "space_group": "P-3m1", "share_of_atoms": 0.75, "formation_energy_eV_per_atom": -2.333, "structure_is_by_analogy": true}, {"formula": "YS", "space_group": "Fm-3m", "share_of_atoms": 0.25, "formation_energy_eV_per_atom": -2.264, "structure_is_from": "the Materials Project"}], "energy_above_that_mixture_meV_per_atom": 12}, "notes_on_the_results": {"notes": ["Through its 6 S, Ca shares edges with 12 Y, and corners with 4 Ca (Ca–S–Ca 180°) and 2 Y. Through its 6 S, Y1 shares edges with 4 Ca and 8 Y, and corners with 2 Ca and 4 Y (Y–S–Y 180°). Through its 6 S, Y2 shares edges with 4 Ca and 8 Y, and corners with 6 Y (Y–S–Y 180°).", "The relaxed crystal is itself among the listed phases, one from Alexandria.", "No lower state came from starting with parallel spins."]}, "run_times": {"relaxation_and_ground_state": ["The learned potential PET-MAD, first guess at the structure, which DFT may not use (8 atoms): 21 s on 4 vCPUs (AMD EPYC).", "r²SCAN single point, 5 runs (8 atoms): from 6 s (200 k-points, light settings) to 15 s (600 k-points) on 4 vCPUs (AMD EPYC), summing to 53 s.", "r²SCAN relaxation (8 atoms, 245 k-points, 4 steps): 16 s on 4 vCPUs (AMD EPYC).", "r²SCAN single point with band energies (8 atoms, 245 k-points, bands at 114 k-points): 20 s on 4 vCPUs (AMD EPYC).", "Together these used 7.3 vCPU-minutes."]}}